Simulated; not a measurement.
{"material": "amorphous B₄₈Al₂₉P₁₄Si₉ oxide", "nominal_atomic_percent": {"Al": 10.8, "B": 17.88, "O": 62.76, "P": 5.21, "Si": 3.35}, "how_its_cells_were_made": "The learned potential PET-MAD-S 1.6 cooled 6 melts of about 100 atoms (starting temperature 3400 to 4000 K) at 94 to 110 K/ps, with its pressure corrected to DFT's, to 45% of their starting temperature, and then to 300 K in a few ps. VASP, in r²SCAN+rVV10 without spin, then relaxed each glass's atoms and volume at 0 K. Springs kept the hot anions from pairing. So fast a quench leaves more disorder than a real glass has, and the composition may really crystallise or unmix.", "cell": "Number 2 of 6. One cell's values scatter about the glass's.", "atoms_in_the_cell": {"Al": 11, "B": 18, "O": 64, "P": 5, "Si": 4}, "structure": {"method": "A learned potential's quench, last relaxed in r²SCAN+rVV10 by our DFT code.", "cubic_cell_side_angstrom": 11.083, "positions_angstrom": {"Al": [[7.23, 0.92, 1.98], [9.52, 6.74, 9.22], [2.24, 4.32, 3.18], [5.24, 10.91, 4.11], [4.34, 4.86, 8.86], [4.44, 11.01, 8.53], [3.72, 7.8, 0.6], [0.61, 2.56, 7.76], [1.77, 0.31, 9.58], [4.68, 2.4, 2.18], [6.37, 9.35, 6.49]], "B": [[3.25, 1.99, 4.5], [2.93, 7.32, 8.97], [8.19, 2.82, 10.91], [1.39, 7.48, 2.15], [9.39, 7.91, 4.87], [6.95, 4.3, 7.61], [1.89, 3.73, 5.71], [3.69, 0.48, 0.35], [7.6, 2.12, 8.64], [10.07, 3.92, 9.65], [1.22, 9.71, 5.67], [10.88, 9.16, 1.41], [0.22, 2.11, 2.93], [9.25, 2.75, 1.92], [3.38, 2.34, 8.22], [10.4, 4.36, 3.15], [3.55, 9.73, 6.19], [0.03, 6.53, 3.86]], "O": [[6.47, 7.56, 6.33], [1.02, 0.75, 11.05], [10.19, 5.18, 9.24], [2.99, 10.88, 1.33], [6.88, 10.62, 5.02], [4.1, 4.48, 10.57], [8.83, 6.98, 5.68], [8.05, 2.34, 1.2], [0.66, 10.67, 4.91], [4.82, 9.69, 5.6], [9.72, 9.51, 0.78], [7.29, 8.63, 1.21], [6.55, 10.93, 0.8], [2.48, 2.43, 5.53], [11.0, 1.23, 6.88], [9.22, 3.91, 2.61], [10.22, 1.86, 1.98], [4.74, 6.38, 0.95], [1.38, 1.44, 2.56], [10.66, 2.86, 9.11], [1.95, 7.77, 8.02], [8.68, 9.02, 4.41], [2.9, 4.84, 1.65], [3.35, 3.67, 8.1], [4.35, 1.6, 0.65], [8.84, 7.26, 10.71], [0.98, 3.85, 6.69], [7.35, 2.36, 9.99], [10.63, 7.98, 8.66], [8.16, 6.88, 8.1], [8.31, 11.07, 3.02], [0.42, 9.18, 6.7], [7.39, 5.16, 6.52], [10.31, 5.44, 3.95], [3.43, 2.85, 3.37], [0.2, 7.86, 1.52], [1.19, 6.49, 3.13], [0.54, 10.13, 2.0], [2.09, 1.7, 8.48], [2.6, 7.91, 1.88], [4.51, 1.59, 8.14], [10.64, 7.72, 4.36], [2.84, 7.82, 10.21], [7.9, 0.83, 8.32], [3.38, 10.15, 7.46], [8.03, 9.55, 7.16], [9.22, 3.66, 10.79], [2.49, 9.3, 5.43], [5.89, 1.36, 3.0], [0.99, 9.96, 8.99], [7.61, 3.09, 7.68], [5.62, 9.7, 2.81], [10.85, 1.97, 4.28], [3.52, 11.08, 10.09], [5.25, 4.0, 1.67], [5.95, 10.14, 8.22], [3.86, 0.79, 4.53], [8.04, 9.7, 9.9], [9.24, 0.23, 5.33], [0.51, 3.71, 2.85], [6.01, 4.7, 8.42], [2.19, 4.72, 4.84], [4.94, 9.06, 0.47], [3.82, 6.46, 8.51]], "P": [[6.06, 9.57, 1.35], [7.66, 6.67, 6.7], [4.27, 4.93, 0.92], [0.75, 8.72, 8.15], [8.32, 10.53, 4.43]], "Si": [[7.61, 10.34, 8.49], [1.42, 0.27, 1.45], [8.5, 8.74, 0.05], [10.8, 0.82, 5.38]]}}, "density": {"method": "The volume that VASP's r²SCAN+rVV10 gave after the learned potential's quench.", "known_error": "It was 4% from the measured density (root mean square) in 45 oxide glasses and dense films.", "g_per_cm3": 2.17}, "thermal_conductivity": {"method": "Calculated by the harmonic theory of Allen and Feldman, in r²SCAN+rVV10 without spin, by our plane-wave PAW DFT code. That relaxed the cell's atoms again at its volume, to 0.003 eV/Å, and found its force constants by perturbation theory, at 500 eV and Γ. They were interpolated to 4×4×4 wavevectors, with the long-ranged forces of the Born charges. A mode's diffusivity sums its couplings to the others by the heat flux, and we gave that sum's delta function a Gaussian's standard deviation of 1.7 meV, which is four spacings of the lower half of the modes. The modes have Bose–Einstein statistics, and the structure is frozen at every temperature. Anharmonicity, the long free paths of sound waves, any electrons' heat and a film's interfaces are left out.", "known_error": "It usually reads low, and it failed its check on films. For about 55 bulk oxide glasses at room temperature, it gave a median 0.8 of the measured value, and 0.65 to 1.1 for eight in ten. About a quarter of those were measured as diffusivities, which we multiplied by our own heat capacities. For 19 oxide and nitride films the median was 0.8 too, but that range was 0.5 to 1.6, and it predicted the changes between one laboratory's films no better than assuming none. In–Zn and In–Ga–Zn oxides read 0.45 to 0.75, and no oxide of Hf or Zr could be checked. Other temperatures are nearly unchecked, and the cold values can be much lower still, as Si₃N₄'s was at 100 K.", "at_300_k_w_per_m_k": 0.686, "along_x_y_and_z_at_300_k_w_per_m_k": [0.661, 0.745, 0.651], "by_temperature_w_per_m_k": {"100 K": 0.347, "150 K": 0.47, "200 K": 0.562, "250 K": 0.631, "300 K": 0.686, "400 K": 0.764, "500 K": 0.817, "600 K": 0.853}}, "dielectric_response": {"method": "Perturbation theory in r²SCAN+rVV10 by our DFT code, on a shifted 2×2×2 mesh, with the ions' part from the harmonic modes at Γ. One soft mode can dominate that part in a cell.", "known_error": "These weren't themselves checked against measurements. In 356 oxide cells both constants were a median 2% above those of a method in VASP, whose static constant erred by about 25% against measured oxides. That one was 1.6 to 1.8 times too high for five of nine films with much La or Zr, and only 0.4 to 0.6 of the four highest measured constants, those of Nb₂O₅, SrTa₂O₆, LaLuO₃ and a bismuth borate.", "electronic_dielectric_constant": 2.21, "static_dielectric_constant": 4.33, "mean_born_charges_e": {"Al": 2.75, "B": 2.2, "O": -1.57, "P": 3.55, "Si": 3.18}}, "run_times": ["r²SCAN+rVV10 relaxation, perturbation theory with a field and Allen–Feldman sums in our DFT code (102 atoms): 311 s on 16 vCPUs (AMD EPYC)."]}